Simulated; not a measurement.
{"formula": "Ga0.35Sc0.65TaO4", "space_group": "P2/c", "property": "random alloy", "of": {"alloy": "Ga1-xScxTaO4", "x": 0.65}, "method": {"name": "r²SCAN on a special quasirandom cell of 120 atoms, at 0 K and without the entropy of mixing; the gap is HSE06's without spin–orbit coupling, self-consistent on one k-point, plus what a dense mesh adds in the end members, and with degenerate band edges averaged", "program": "The DFT code, and icet 4.0 for the arrangement", "known_error": "In our tests on 35 oxides of early transition metals to which it gave over 4 eV, HSE06's gap was always wider than the measured one, mostly an edge of absorption, by 1.0 eV on average; in 15 alloys, mostly of tetrahedral semiconductors, its bowing was 0.2 eV off on average."}, "notes": ["A point with no name holds a band edge of an end member, and in the alloy may lie on a valley's slope.", "The gap with spin–orbit coupling is HSE06's, less the 0.02 eV that the coupling takes from the end members' gaps in r²SCAN, in proportion.", "In our tests two codes' mixing energies differed by up to 1.3 meV per atom, which here would be 0.03 eV in the interaction parameter.", "The distances are means over each shared site's 6 nearest atoms.", "Coordinates of k are in the reciprocal axes of the conventional cell."], "structure": {"cell": {"a": 4.731, "b": 5.656, "c": 5.057, "beta": 89.19}, "sites": [[{"Ga": 0.35, "Sc": 0.65}, "2e", 0, 0.1727, 0.25], ["Ta", "2f", 0.5, 0.6789, 0.25], ["O", "4g", 0.2334, 0.1153, 0.911], ["O", "4g", 0.279, 0.3909, 0.43]], "relaxed_in": "r²SCAN", "starting_structure": "one between the relaxed GaTaO4 and ScTaO4, both begun in the structure of GaTaO4, which is a calculated one from the Materials Cloud three-dimensional crystals database, as copied in the data set Massive Atomic Diversity"}, "values": {"band_gap_eV": 5.41, "band_gap_with_spin_orbit_eV": 5.39, "gap_type": "indirect", "valence_top_at": "Γ", "conduction_bottom_at": "near k = (0.12, 0.01, −0.45)", "least_direct_gap_eV": 5.63, "gaps_to_the_conduction_edge_at_other_points_eV": {"near k = (0.12, 0, 0.36)": 5.58, "near k = (0.29, 0.49, 0.35)": 5.84, "near k = (0.05, 0.5, 0.34)": 5.89, "near k = (0.36, 0, −0.39)": 5.95, "near k = (0.3, 0, 0.18)": 5.98, "zone-boundary point k = (0, 0.5, 0)": 6.06, "near k = (0.37, 0, −0.1)": 6.11}, "bowing_at_this_x_eV": 1.27, "end_members_gaps_in_this_structure_eV": {"GaTaO4": 5.17, "ScTaO4": 5.84}, "mixing_energy_meV_per_atom": 7.9, "interaction_parameter_eV_per_shared_site": 0.209, "formation_energy_eV_per_atom": -3.195, "density_g_per_cm3": 7.33, "volume_Å3_per_atom": 11.27, "volume_above_vegards_law_percent": 0.0, "mean_nearest_neighbour_distances_Å": {"Ga–O": 2.01, "Sc–O": 2.11}}, "ground_state": {"method": "r²SCAN", "program": "dft", "energy_above_hull_meV_per_atom": 8}, "notes_on_the_results": {"notes": ["The bowing is of the gap from Γ to near k = (0.12, 0.01, −0.45), which is 5.17 eV in GaTaO4 and 5.98 in ScTaO4.", "The structure is the supercell's average, in GaTaO4's symmetry, and the atoms lie up to 0.13 Å from its sites. A learned potential took the relaxation's first steps, and DFT finished it.", "The formation energy is relative to α-Ga, hcp Sc (ferromagnetic in r²SCAN, unlike the real metal; the moments lower that metal by about 40 meV per Sc atom), bcc Ta and O₂ molecules."]}, "run_times": {"this_property": ["r²SCAN single point, 4 runs (12 atoms): from 3 s (48 k-points) to 36 s (300 k-points) on 4 vCPUs, summing to 74 s.", "r²SCAN relaxation (12 atoms, 72 k-points, 6 steps): 8 s on 4 vCPUs (AMD EPYC).", "r²SCAN single point with band energies (12 atoms, 72 k-points, bands at 163 k-points): 9 s on 16 vCPUs (AMD EPYC).", "r²SCAN single point with band energies, 2 runs (12 atoms, 72 k-points): 7 s (bands at 85 k-points) and 11 s (bands at 99 k-points) on 4 vCPUs (Intel Xeon).", "r²SCAN+SOC single point with band energies (12 atoms, 48 k-points, bands at 16 k-points): 6 s on 16 vCPUs (AMD EPYC).", "The learned potential PET-MAD, first guess at the structure, which DFT may not use (12 atoms): 15 s on 4 vCPUs (AMD EPYC).", "r²SCAN single point, 4 runs (12 atoms): from 9 s (80 k-points) to 14 s (300 k-points) on 4 vCPUs (Intel Xeon), summing to 44 s.", "r²SCAN relaxation, 3 runs (12 atoms): from 6 s (48 k-points, 2 steps) to 13 s (72 k-points, 6 steps) on 4 vCPUs (Intel Xeon), summing to 31 s.", "r²SCAN relaxation (120 atoms, 2×2×2 k-mesh, 5 steps): 76 s on 16 vCPUs (Intel Xeon).", "r²SCAN single point with band energies, 2 runs: 8 s (12 atoms, 72 k-points, bands at 147 k-points) and 55 s (120 atoms, 1 k-point, bands at 12 k-points) on 16 vCPUs (Intel Xeon).", "r²SCAN single point with band energies, 4 runs (12 atoms): from 6 s to 7 s (both of those: 10 k-points, bands at 9 k-points) on 4 vCPUs (Intel Xeon), summing to 27 s.", "The learned potential PET-MAD, relaxations of the shaken end members, with the choice of their supercell (120 atoms): 28 s on 4 vCPUs (Intel Xeon).", "HSE06 single point with band energies, 4 runs (12 atoms, bands at 9 k-points): from 8 s (48 k-points) to 13 s (10 k-points) on 16 vCPUs, summing to 46 s.", "icet and the learned potential PET-MAD, search for a special quasirandom structure, and its relaxation to start DFT from (120 atoms): 56 s on 4 vCPUs (Intel Xeon).", "r²SCAN+SOC single point with band energies, 2 runs (12 atoms, 10 k-points, bands at 9 k-points): 15 to 16 s each on 4 vCPUs (Intel Xeon).", "HSE06 single point with unfolded bands (120 atoms, 1 k-point, bands at 9 k-points): 56 min on 16 vCPUs (Intel Xeon).", "Together these used 16 vCPU-hours.", "Of these, the runs added for a random alloy's supercell (methods run: r²SCAN, a learned potential, HSE06, r²SCAN+SOC) used 16 vCPU-hours.", "A calculation may also rest on runs that weren't added for it.", "Its runs, timed or not, include those on its pure end members."]}}